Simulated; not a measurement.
{"formula": "MgGaCrS4", "space_group": "Imma", "property": "lattice thermal conductivity", "of": {"temperature_K": 600}, "method": {"name": "the phonons' Boltzmann equation with three-phonon, four-phonon and isotope scattering but none by spins, and wave-like tunnelling between branches, on forces from r²SCAN", "program": "The DFT code, phono3py 4.13 and FourPhonon 1.3, with our own scripts for the force constants", "known_error": "In our test of r²SCAN near 300 K on 44 crystals that are bonded in three dimensions, it lay typically 13% above single crystals' measured values and 50% above polycrystals', and one in ten was off by a factor of 2. None of those was a metal or a magnet, or held hydrogen."}, "notes": ["The crystal is taken as perfectly ordered, and any mixing of its elements on one kind of site, as in a solid solution, would usually lower the conductivity, and greatly if their masses differ widely.", "The conductivity is a mean over directions, for the perfect lattice as it is at 0 K, whether or not that survives to this temperature.", "The force constants were fitted to the forces in 50 randomly displaced supercells, with Born charges found by perturbation theory with PBEsol+U, on the crystal as relaxed in that, with a U of 2.8 eV on Cr.", "The forces are those of the antiferromagnetic state that was calculated, at 0 K. Heat that the spins carry is left out, and so is their scattering of phonons. That scattering would lower the lattice's part, above all where the spins are disordered. In our test at 300 K, MnF₂, MnO and MnTe, and NiO and Fe₂O₃ with a U, came out at 0.7 to 1.4 times their measured conductivities, but Cr₂O₃ at 3.4 times.", "The strongest bonds set the cubic forces' share, which says little of a loosely held atom.", "The carriers' medians are weighted by the heat that each mode carries, and that of the free path needn't be the product of the other two. These medians follow whichever modes still carry the heat, so more scattering can raise them.", "Branches are counted from the lowest at each wavevector.", "The phonons' mesh has 490 wavevectors, and a listed mode's share of the heat is that of all its equivalent wavevectors together. The modes nearest Γ also stand for the longer waves that the mesh misses, so their shares, and those of the lowest frequencies, depend on the mesh.", "Tunnelling between branches is in the conductivity, and is left out of the shares of the heat and of the medians.", "An element's sites are numbered in the order in which the structure lists them.", "The heat capacity and the diffusivity too are the vibrations' alone.", "Wavevectors q are in the reciprocal axes of the conventional cell.", "The remaining notes are on the crystal's structure and ground state.", "r²SCAN can choose the wrong magnetic order, or give one to a crystal that really has none."], "caution": "The crystal's structure or ground state is in some doubt; see the notes after the results.", "values": {"conductivity_W_per_m_K": 3.4, "conductivity_by_axis_W_per_m_K": {"a": 3.2, "b": 3.7, "c": 3.3}, "isotopically_pure_conductivity_W_per_m_K": 3.4, "conductivity_in_100_nm_grains_W_per_m_K": 2.3, "conductivity_by_axis_within_one_100_nm_grain_W_per_m_K": {"a": 2.2, "b": 2.4, "c": 2.2}, "frequency_below_which_heat_is_carried_in_100_nm_grains_cm-1": {"50%": 63, "90%": 219}, "percent_of_heat_by_the_lowest_three_branches_in_100_nm_grains": 71, "lattice_thermal_diffusivity_mm2_per_s": 1.6, "isochoric_heat_capacity_MJ_per_m3_K": 2.09, "heat_carriers": {"median_free_path_nm": 42, "median_speed_km_per_s": 3.5, "median_lifetime_ps": 9.9, "percent_of_heat_capacity_that_carries_half_the_heat": 0.36}, "frequency_below_which_heat_is_carried_cm-1": {"50%": 49, "90%": 160}, "percent_of_heat_by_frequency_cm-1": {"0 to 25": 5, "25 to 50": 46, "50 to 75": 24, "75 to 100": 8, "100 to 125": 3, "125 to 150": 2, "150 to 175": 2, "175 to 200": 2, "200 to 225": 1, "225 to 250": 1, "over 250": 5}, "percent_of_heat_by_branch": {"1": 22, "2": 37, "3": 22, "4": 2, "5": 2, "6": 1, "7 to 42": 14}, "modes_that_carry_the_most_heat": [{"branch": 3, "at": "q = (0, 1/7, 0)", "equivalent_wavevectors": 2, "frequency_cm-1": 42, "speed_km_per_s": 6.2, "lifetime_ps": 37, "percent_of_heat": 5.5}, {"branch": 2, "at": "q = (0, 0, 1/5)", "equivalent_wavevectors": 2, "frequency_cm-1": 25, "speed_km_per_s": 3.7, "lifetime_ps": 70, "percent_of_heat": 3.7}, {"branch": 2, "at": "q = (1/7, 0, 0)", "equivalent_wavevectors": 2, "frequency_cm-1": 26, "speed_km_per_s": 3.8, "lifetime_ps": 64, "percent_of_heat": 3.7}, {"branch": 2, "at": "q = (1/7, 1/7, 1/5)", "equivalent_wavevectors": 8, "frequency_cm-1": 43, "speed_km_per_s": 3.7, "lifetime_ps": 22, "percent_of_heat": 3.5}, {"branch": 1, "at": "q = (0, 0, 1/5)", "equivalent_wavevectors": 2, "frequency_cm-1": 25, "speed_km_per_s": 3.8, "lifetime_ps": 64, "percent_of_heat": 3.4}, {"branch": 2, "at": "q = (0, 1/7, 0)", "equivalent_wavevectors": 2, "frequency_cm-1": 25, "speed_km_per_s": 3.8, "lifetime_ps": 58, "percent_of_heat": 3.2}, {"branch": 3, "at": "q = (1/7, 0, 0)", "equivalent_wavevectors": 2, "frequency_cm-1": 42, "speed_km_per_s": 6.2, "lifetime_ps": 20, "percent_of_heat": 3.0}, {"branch": 3, "at": "q = (0, 1/7, 1/5)", "equivalent_wavevectors": 4, "frequency_cm-1": 60, "speed_km_per_s": 6.3, "lifetime_ps": 12, "percent_of_heat": 3.0}], "heat_capacity_weighted_anharmonic_linewidth_percent_of_frequency": 3.5, "cubic_forces_at_classical_thermal_displacements_percent_of_harmonic": 24, "four_phonon_percent_of_heat_carrying_phonons_scattering": 10, "tunnelling_percent_of_conductivity": 11}, "structure": {"cell": {"a": 7.219, "b": 7.23, "c": 10.283}, "sites": [["Mg", "4e", 0, 0.25, 0.6262], ["Ga", "4c", 0.25, 0.25, 0.25], ["Cr", "4a", 0, 0, 0], ["S", "8h", 0, 0.0209, 0.2353], ["S", "8i", 0.2248, 0.25, 0.0103]], "relaxed_in": "r²SCAN", "starting_structure": "a calculated one from the Alexandria database"}, "ground_state": {"method": "r²SCAN", "program": "dft", "energy_above_hull_meV_per_atom": 60, "magnetic_order": "antiferromagnetic"}, "notes_on_the_results": {"notes": ["The conductivity would be 10% higher without four-phonon scattering, and unchanged in the relaxation-time approximation.", "Our own correction for the longest sound waves, which phono3py's mesh samples poorly, gives 17% of the conductivity.", "The grains' walls are taken to scatter every phonon. The conductivity in grains includes 0.38 W/(m K) of tunnelling, which was calculated again with the walls' scattering added to the modes' widths. The values by axis within one grain include tunnelling.", "Tunnelling isn't calculated again for the mean values without four-phonon scattering and with one isotope of each element, but is held at 0.38 W/(m K).", "By the fitted force constants, the lowest optical mode at Γ is 88 cm⁻¹, moving the atoms mostly along b, with 84% of its kinetic energy on Ga and 13% on S; and the lowest mode of the waves that double the cell, at q = (1/2, 0, 1/2), is 59 cm⁻¹, moving the atoms mostly along b, with 41% of its kinetic energy on S (22% on S2 and 19% on S1), 33% on Ga and 20% on Cr. A mode can be low because its atoms are heavy, so these shares needn't show which atom is held most loosely.", "A separate calculation of its harmonic spectrum, by frozen waves, found no imaginary mode at its own wavevectors.", "The remaining notes are on the crystal's structure and ground state.", "Without a U, the gap in r²SCAN of a compound with moments on an open d shell can be several times too narrow."]}, "run_times": {"this_property": ["Drawing of randomly displaced supercells: 2 s on 4 vCPUs (AMD EPYC).", "r²SCAN single point, 54 runs (spin-polarised): from 28 s (84 atoms, 4 k-points) to 3.1 min (140 atoms, 12 k-points) on 16 vCPUs, summing to 57 min.", "PBEsol+U single point (28 atoms, 24 k-points, spin-polarised): 24 s on 4 vCPUs (AMD EPYC).", "PBEsol+U single point (28 atoms, 72 k-points, spin-polarised): 14 s on 16 vCPUs (AMD EPYC).", "PBEsol+U relaxation (28 atoms, 24 k-points, spin-polarised, 5 steps): 18 s on 16 vCPUs (AMD EPYC).", "PBEsol+U single point with band energies, 2 runs (28 atoms, 72 k-points, spin-polarised): 25 s (bands at 22 k-points) and 30 s (bands at 43 k-points) on 16 vCPUs (AMD EPYC).", "PBEsol+U DFPT permittivity and Born charges with their ground state (28 atoms, 54 k-points, further k-points of its own for the field's response, spin-polarised): 83 s on 16 vCPUs (AMD EPYC).", "phono3py and FourPhonon, phonon Boltzmann transport with three-phonon scattering and randomly sampled four-phonon processes, after a fit of force constants to given forces (14 atoms, 490 three-phonon q-points): 3.8 min on 16 vCPUs (AMD EPYC).", "Together these used 17 vCPU-hours."]}}